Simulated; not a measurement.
{"material": "Cr₃Si on AlGaN₂(0001)", "family": "contacts to nitride semiconductors", "design": {"semiconductor": "AlGaN2", "face": "(0001)", "contact": "Cr3Si"}, "name": "Cr₃Si on AlGaN₂(0001)", "semiconductor": "AlGaN2", "semiconductor_face": "(0001)", "contact": "Cr3Si", "contact_structure": "A15", "contact_space_group": "Pm-3n", "spin": "none, so any magnetic order is left out", "terminating_element": null, "segregated_element": null, "method": "Periodic cells of alternating semiconductor and contact, each with two interfaces and its own orientation of the contact, which takes the strain. The learned potential PET-MAD chose each cell's endings and arrangement. Our DFT code then relaxed all but the semiconductor's middle in r²SCAN (with that build's own PAW datasets, at 510 eV). That build's own runs of the bulk crystals set its energies and levels against tables of the crystals' lattices, energies of formation and HSE06 band edges. Those tables and the comparison with measurements were made beforehand, with older builds of our DFT code. A barrier joins r²SCAN's Fermi level to the bulk's HSE06 band edges through the electrostatic potential in that middle, with spin–orbit coupling in the valence edge. It is the named face's, and the interface energy is the mean of that face's and the opposite one's. The interface energy is against the bulk semiconductor and the strained contact, whose strain energy is the learned potential's, at the chemical potentials given, which are in the middle of any range that is left free, and against the pure element for any added atoms. That with no reservoir has each cell at the potentials that favour it least, of those that the two crystals allow with the difference between the two mixed elements held as given. A relaxation has settled once its forces are under 0.12 eV/Å and the next step promises under 0.03 eV, or once they are under 0.35 eV/Å and two steps have gained under 0.03 eV.", "check_against_measurements": {"summary": "This method failed its comparison with measurements on such contacts. Against published electron barriers of 13 contacts on GaN and AlN, it was 1.16 eV off (root mean square), though studies of n-type and p-type layers differ by more than that among themselves. Within one study, the difference between two contacts was 1.00 eV off, which is worse than the 0.42 eV of predicting none. AlGaN₂, BN, most compounds and interface energies are unchecked. That comparison came before the search was made to favour stoichiometric faces, and a rerun of most of its cases was still worse than predicting none. The calculated gaps of GaN and AlN are 3.15 and 5.61 eV, against a measured 3.43 (Liu et al., MRS Proceedings) and 6.02 (Physical Review B 82, 075208, 2010). So these values are this method's, and aren't known to be a real contact's.", "properties": {}}, "notes": ["across this face the ordered alloy is a stack of pure planes, and each face is tried with only three of its four endings, so which parent compound's layer the contact meets, and a surplus of up to a plane, needn't be a preference", "on this polar face the barrier is rough, as the potential's slope in the semiconductor's middle is followed in a straight line to the face", "every interface is clean and at 0 K; the search lets the outer 3 to 4 Å of each crystal mix, which for a reactive metal can take up most or all of the contact, as that may be only 11 Å thick", "the search is short and can miss the lowest arrangement, and the barriers have no image lowering or band bending", "the k-mesh is shifted to leave out the zone's centre, so states at a band's very edge aren't sampled; a negative barrier means that the Fermi level lies in the band, and its size is rough", "VASP supplied the band edges' small steps from the k-mesh to the true extrema, and the spin–orbit shift", "the two mixed elements' chemical potentials differ as the energies of formation of AlN and GaN do, or as nearly as the contact allows", "in choosing the cells, any more or less N than a stoichiometric face has was priced at whichever end of the semiconductor's range of chemical potentials favours it least", "AlGaN₂ is an ordered crystal, which stands for the alloy with equal parts", "the search could add or remove outer atoms, so the element that meets the contact needn't be the one that usually ends this face"], "electron_barrier_eV": 1.75, "hole_barrier_eV": 2.44, "hse06_band_gap_eV": 4.18, "interface_energy_J_per_m2": 2.47, "interface_energy_with_no_reservoir_J_per_m2": 2.63, "values_are": "means over the cells", "cells_without_a_result": 0, "barrier_standard_error_eV": 0.2, "barrier_standard_error_is": "from these cells' scatter", "chemical_potentials_against_the_elements_eV": {"Al": -2.6, "Ga": -0.65, "N": -0.65, "Cr": -0.23, "Si": -0.7}, "cells": [{"contact_face": "(111)", "contact_strains_percent": [-0.7, -0.7], "area_angstrom2": 34.3, "formula": "Al16Cr27Ga20N37Si10", "electron_barrier_eV": 1.95, "hole_barrier_eV": 2.24, "interface_energy_J_per_m2": 2.26, "rough_electron_barrier_at_the_opposite_face_eV": 1.23, "k_mesh": [6, 6, 1], "largest_force_eV_per_angstrom": 0.04, "relaxation_settled": true, "thickest_mixed_layer_angstrom": 0.0, "contact_atoms": 37, "contact_atoms_over_3.6_angstrom_from_the_semiconductors": 24, "structure_from_the_learned_potential": {"lattice_angstrom": [[6.291, -0.0, 0.0], [-3.145, 5.448, 0.0], [0.014, -1.814, 36.311]], "species": ["Cr", "Cr", "Cr", "Si", "Cr", "Cr", "Cr", "Si", "Cr", "Cr", "Cr", "Si", "N", "N", "N", "N", "Ga", "Ga", "Ga", "Ga", "N", "N", "N", "N", "Al", "Al", "Al", "Al", "N", "N", "N", "N", "Ga", "Ga", "Ga", "Ga", "N", "N", "N", "N", "Al", "Al", "Al", "Al", "N", "N", "N", "N", "Ga", "Ga", "Ga", "Ga", "N", "N", "N", "N", "Al", "Al", "Al", "Al", "N", "N", "N", "N", "Ga", "Ga", "Ga", "Ga", "N", "N", "N", "N", "Al", "Al", "Al", "Al", "N", "N", "N", "N", "Ga", "Ga", "Ga", "Ga", "N", "Si", "Cr", "Cr", "Cr", "Si", "Cr", "Cr", "Cr", "Si", "Cr", "Cr", "Cr", "Si", "Cr", "Cr", "Cr", "Si", "Cr", "Cr", "Cr", "Si", "Cr", "Cr", "Cr", "Si"], "cartesian_positions_angstrom": [[-2.345, 5.002, -15.168], [1.56, 3.631, -15.166], [3.942, 2.249, -15.169], [0.004, 1.811, -14.541], [2.286, 1.366, -13.819], [-0.745, 4.009, -13.816], [4.767, 0.06, -13.817], [3.154, 3.629, -13.353], [0.324, 0.398, -12.44], [1.07, 2.796, -12.445], [4.907, 2.239, -12.442], [-0.001, 5.446, -12.144], [1.533, 2.766, -10.554], [4.703, 2.664, -10.554], [0.058, 0.013, -10.551], [-0.0, 5.446, -10.409], [3.098, 1.862, -9.858], [1.637, 4.556, -9.858], [-1.59, 4.472, -9.858], [0.002, 1.814, -9.831], [3.134, 1.823, -7.913], [1.586, 4.545, -7.912], [-1.574, 4.524, -7.912], [0.0, 1.815, -7.893], [-0.0, 5.447, -7.329], [1.571, 2.732, -7.304], [4.712, 2.718, -7.304], [-3.137, 5.445, -7.304], [0.002, 0.0, -5.43], [-1.576, 2.722, -5.43], [3.144, 0.0, -5.445], [1.57, 2.727, -5.43], [1.571, 4.544, -4.752], [3.143, 1.814, -4.751], [-1.57, 4.54, -4.752], [-0.001, 1.817, -4.75], [1.573, 4.54, -2.798], [3.145, 1.816, -2.798], [-1.573, 4.54, -2.798], [0.0, 1.816, -2.798], [0.0, 0.0, -2.226], [-1.573, 2.724, -2.226], [3.145, -0.0, -2.226], [1.573, 2.724, -2.226], [0.0, 0.0, -0.334], [-1.573, 2.724, -0.334], [3.145, -0.0, -0.334], [1.573, 2.724, -0.334], [1.573, 4.54, 0.334], [3.145, 1.816, 0.334], [-1.573, 4.54, 0.334], [0.0, 1.816, 0.334], [1.573, 4.54, 2.3], [3.145, 1.816, 2.3], [-1.573, 4.54, 2.3], [0.0, 1.816, 2.3], [0.0, 0.0, 2.872], [-1.573, 2.724, 2.872], [3.145, -0.0, 2.872], [1.573, 2.724, 2.872], [-0.001, 0.001, 4.767], [-1.57, 2.724, 4.775], [3.142, -0.002, 4.775], [1.57, 2.728, 4.775], [1.576, 4.547, 5.424], [3.145, 1.817, 5.417], [-1.58, 4.541, 5.423], [0.002, 1.811, 5.424], [3.146, 1.817, 7.39], [1.579, 4.556, 7.404], [0.011, 1.804, 7.404], [-1.589, 4.538, 7.405], [4.728, 2.716, 7.933], [3.133, -0.003, 7.933], [1.576, 2.738, 7.934], [6.29, 0.001, 7.998], [-0.046, 5.445, 9.826], [4.746, 2.689, 9.827], [1.59, 2.768, 9.828], [6.289, 0.0, 10.001], [-1.559, 4.471, 10.562], [3.146, 1.817, 10.417], [0.055, 1.865, 10.562], [1.501, 4.564, 10.567], [3.161, 1.818, 12.312], [0.012, 3.635, 12.738], [3.959, 0.493, 13.397], [3.911, 3.173, 13.4], [1.615, 1.786, 13.399], [-3.131, 5.449, 14.024], [-0.705, 5.034, 14.644], [-0.836, 2.308, 14.646], [1.587, 3.559, 14.646], [3.16, 1.818, 15.382], [-2.365, 4.099, 15.989], [1.61, 5.461, 15.989], [0.8, 1.337, 15.988], [0.016, 3.633, 16.591], [4.743, 1.811, 17.27], [2.366, 0.447, 17.271], [2.373, 3.188, 17.271], [-3.129, 5.448, 17.937], [0.797, 4.98, 18.568], [0.794, 2.278, 18.569], [-1.544, 3.634, 18.57], [3.163, 1.816, 19.21], [-1.548, 5.444, 19.862], [2.367, 4.079, 19.862], [-0.771, 1.368, 19.862], [0.016, 3.63, 20.561]]}, "structure_relaxed_in_r2scan": {"lattice_angstrom": [[6.291, 0.0, 0.0], [-3.145, 5.448, 0.0], [0.016, -1.815, 36.351]], "species": ["Cr", "Cr", "Cr", "Si", "Cr", "Cr", "Cr", "Si", "Cr", "Cr", "Cr", "Si", "N", "N", "N", "N", "Ga", "Ga", "Ga", "Ga", "N", "N", "N", "N", "Al", "Al", "Al", "Al", "N", "N", "N", "N", "Ga", "Ga", "Ga", "Ga", "N", "N", "N", "N", "Al", "Al", "Al", "Al", "N", "N", "N", "N", "Ga", "Ga", "Ga", "Ga", "N", "N", "N", "N", "Al", "Al", "Al", "Al", "N", "N", "N", "N", "Ga", "Ga", "Ga", "Ga", "N", "N", "N", "N", "Al", "Al", "Al", "Al", "N", "N", "N", "N", "Ga", "Ga", "Ga", "Ga", "N", "Si", "Cr", "Cr", "Cr", "Si", "Cr", "Cr", "Cr", "Si", "Cr", "Cr", "Cr", "Si", "Cr", "Cr", "Cr", "Si", "Cr", "Cr", "Cr", "Si", "Cr", "Cr", "Cr", "Si"], "cartesian_positions_angstrom": [[-2.345, 5.002, -15.155], [1.563, 3.635, -15.157], [3.935, 2.26, -15.156], [0.0, 1.815, -14.561], [2.258, 1.334, -13.843], [-0.707, 4.009, -13.841], [4.746, 0.103, -13.842], [3.147, 3.634, -13.324], [0.321, 0.418, -12.451], [1.058, 2.791, -12.452], [4.913, 2.238, -12.452], [0.001, 5.448, -12.164], [1.525, 2.787, -10.54], [4.687, 2.651, -10.54], [0.08, 0.01, -10.539], [0.0, 5.448, -10.417], [3.082, 1.859, -9.861], [1.643, 4.573, -9.862], [-1.579, 4.463, -9.862], [-0.0, 1.816, -9.857], [3.129, 1.822, -7.897], [1.587, 4.55, -7.898], [-1.57, 4.522, -7.898], [0.0, 1.816, -7.883], [0.0, 5.448, -7.33], [1.567, 2.733, -7.31], [4.713, 2.714, -7.31], [-3.134, 5.449, -7.311], [0.005, -0.001, -5.422], [-1.575, 2.72, -5.421], [3.146, -0.0, -5.434], [1.571, 2.728, -5.422], [1.573, 4.544, -4.757], [3.142, 1.814, -4.757], [-1.57, 4.538, -4.757], [0.0, 1.816, -4.756], [1.573, 4.54, -2.798], [3.145, 1.816, -2.798], [-1.573, 4.54, -2.798], [0.0, 1.816, -2.798], [0.0, 0.0, -2.226], [-1.573, 2.724, -2.226], [3.145, 0.0, -2.226], [1.573, 2.724, -2.226], [0.0, 0.0, -0.334], [-1.573, 2.724, -0.334], [3.145, 0.0, -0.334], [1.573, 2.724, -0.334], [1.573, 4.54, 0.334], [3.145, 1.816, 0.334], [-1.573, 4.54, 0.334], [0.0, 1.816, 0.334], [1.573, 4.54, 2.3], [3.145, 1.816, 2.3], [-1.573, 4.54, 2.3], [0.0, 1.816, 2.3], [0.0, 0.0, 2.872], [-1.573, 2.724, 2.872], [3.145, 0.0, 2.872], [1.573, 2.724, 2.872], [-0.0, 0.0, 4.756], [-1.569, 2.722, 4.765], [3.141, -0.002, 4.764], [1.572, 2.729, 4.765], [1.576, 4.548, 5.432], [3.145, 1.816, 5.424], [-1.582, 4.539, 5.431], [0.005, 1.809, 5.431], [3.145, 1.816, 7.378], [1.576, 4.559, 7.392], [0.014, 1.803, 7.392], [-1.592, 4.535, 7.392], [4.732, 2.713, 7.947], [3.127, -0.008, 7.949], [1.574, 2.742, 7.947], [6.29, -0.0, 8.028], [-0.061, 5.435, 9.821], [4.756, 2.68, 9.819], [1.592, 2.781, 9.82], [6.289, 0.001, 9.998], [-1.562, 4.455, 10.613], [3.145, 1.815, 10.396], [0.065, 1.87, 10.602], [1.492, 4.572, 10.61], [3.158, 1.817, 12.285], [0.017, 3.634, 12.719], [3.982, 0.527, 13.417], [3.871, 3.172, 13.415], [1.637, 1.751, 13.422], [-3.128, 5.447, 14.073], [-0.677, 5.034, 14.66], [-0.848, 2.33, 14.66], [1.578, 3.536, 14.662], [3.163, 1.817, 15.392], [-2.357, 4.095, 16.016], [1.606, 5.459, 16.015], [0.802, 1.344, 16.014], [0.018, 3.633, 16.599], [4.745, 1.809, 17.287], [2.365, 0.453, 17.288], [2.381, 3.188, 17.288], [-3.128, 5.448, 17.951], [0.798, 4.981, 18.595], [0.794, 2.281, 18.595], [-1.538, 3.636, 18.595], [3.164, 1.818, 19.245], [-1.548, 5.447, 19.868], [2.372, 4.082, 19.868], [-0.769, 1.371, 19.87], [0.02, 3.634, 20.592]]}}, {"contact_face": "(111)", "contact_strains_percent": [-0.7, -0.7], "area_angstrom2": 34.3, "formula": "Al16Cr30Ga20N36Si10", "electron_barrier_eV": 1.55, "hole_barrier_eV": 2.63, "interface_energy_J_per_m2": 2.68, "rough_electron_barrier_at_the_opposite_face_eV": 1.26, "k_mesh": [6, 6, 1], "largest_force_eV_per_angstrom": 0.032, "relaxation_settled": true, "thickest_mixed_layer_angstrom": 0.0, "contact_atoms": 40, "contact_atoms_over_3.6_angstrom_from_the_semiconductors": 28, "structure_from_the_learned_potential": {"lattice_angstrom": [[6.291, -0.0, 0.0], [-3.145, 5.448, 0.0], [-1.573, 0.91, 36.316]], "species": ["Si", "Cr", "Cr", "Cr", "Si", "Cr", "Cr", "Cr", "Si", "Cr", "Cr", "Cr", "Si", "N", "N", "N", "N", "Ga", "Ga", "Ga", "Ga", "N", "N", "N", "N", "Al", "Al", "Al", "Al", "N", "N", "N", "N", "Ga", "Ga", "Ga", "Ga", "N", "N", "N", "N", "Al", "Al", "Al", "Al", "N", "N", "N", "N", "Ga", "Ga", "Ga", "Ga", "N", "N", "N", "N", "Al", "Al", "Al", "Al", "N", "N", "N", "N", "Ga", "Ga", "Ga", "Ga", "N", "N", "N", "N", "Al", "Al", "Al", "Al", "N", "Ga", "N", "N", "N", "Ga", "Ga", "Ga", "Cr", "Cr", "Cr", "Si", "Cr", "Cr", "Cr", "Si", "Cr", "Cr", "Cr", "Si", "Cr", "Cr", "Cr", "Si", "Cr", "Cr", "Cr", "Si", "Cr", "Cr", "Cr", "Si", "Cr", "Cr", "Cr"], "cartesian_positions_angstrom": [[3.147, 5.447, -15.763], [2.356, 3.194, -15.181], [2.35, 0.436, -15.182], [4.74, 1.812, -15.182], [0.003, 3.63, -14.554], [1.534, 5.377, -13.823], [0.755, 1.43, -13.826], [-2.279, 4.084, -13.824], [3.151, 1.813, -13.381], [1.385, 3.186, -12.456], [-1.072, 2.659, -12.453], [-0.307, 5.042, -12.456], [3.146, 5.452, -12.138], [1.584, 2.78, -10.562], [-0.055, 5.425, -10.564], [-1.528, 2.684, -10.562], [3.146, 5.447, -10.398], [3.145, 1.813, -9.955], [0.047, 1.852, -9.82], [1.518, 4.56, -9.821], [-1.564, 4.48, -9.821], [3.146, 1.815, -7.954], [0.011, 1.819, -7.894], [-1.575, 4.528, -7.894], [1.564, 4.547, -7.894], [4.711, 2.711, -7.312], [1.587, 2.724, -7.311], [3.138, 0.012, -7.311], [3.145, 5.448, -7.306], [-0.001, 0.001, -5.432], [-1.576, 2.72, -5.435], [3.141, 0.005, -5.434], [1.576, 2.725, -5.434], [1.57, 4.542, -4.753], [3.144, 1.817, -4.747], [-1.574, 4.538, -4.753], [0.001, 1.818, -4.753], [1.573, 4.54, -2.798], [3.145, 1.816, -2.798], [-1.573, 4.54, -2.798], [0.0, 1.816, -2.798], [0.0, 0.0, -2.226], [-1.573, 2.724, -2.226], [3.145, -0.0, -2.226], [1.573, 2.724, -2.226], [0.0, 0.0, -0.334], [-1.573, 2.724, -0.334], [3.145, -0.0, -0.334], [1.573, 2.724, -0.334], [1.573, 4.54, 0.334], [3.145, 1.816, 0.334], [-1.573, 4.54, 0.334], [0.0, 1.816, 0.334], [1.573, 4.54, 2.3], [3.145, 1.816, 2.3], [-1.573, 4.54, 2.3], [0.0, 1.816, 2.3], [0.0, 0.0, 2.872], [-1.573, 2.724, 2.872], [3.145, -0.0, 2.872], [1.573, 2.724, 2.872], [0.002, -0.01, 4.779], [-1.566, 2.732, 4.779], [3.134, 0.004, 4.779], [1.572, 2.725, 4.773], [1.562, 4.543, 5.409], [3.151, 1.824, 5.409], [-1.573, 4.541, 5.442], [0.003, 1.808, 5.409], [1.542, 4.547, 7.379], [3.167, 1.84, 7.379], [0.011, 1.786, 7.378], [-1.572, 4.54, 7.495], [1.573, 2.725, 7.915], [4.757, 2.678, 7.958], [6.232, -0.009, 7.959], [3.166, 0.057, 7.961], [1.572, 2.726, 9.766], [-1.576, 4.539, 10.081], [-1.439, 2.655, 9.888], [3.136, 0.151, 9.891], [3.017, 5.368, 9.887], [0.204, 1.692, 10.637], [3.151, 2.06, 10.639], [1.364, 4.429, 10.637], [3.3, 4.877, 12.141], [2.576, 0.154, 12.135], [-1.147, 3.142, 12.142], [4.719, 0.91, 12.859], [3.147, 2.803, 13.3], [0.722, 4.048, 13.3], [0.857, 1.326, 13.301], [-1.57, 4.542, 14.132], [2.363, 4.984, 14.674], [-0.776, 2.279, 14.673], [3.136, 0.914, 14.675], [1.574, 2.726, 15.268], [0.023, 4.535, 15.976], [0.784, 0.477, 15.978], [3.916, 3.165, 15.978], [4.72, 0.91, 16.609], [2.354, 4.081, 17.264], [2.358, 1.37, 17.264], [0.009, 2.722, 17.265], [-1.571, 4.541, 17.907], [-0.008, 0.91, 18.563], [3.939, 2.262, 18.564], [0.793, 5.004, 18.564], [1.576, 2.726, 19.212], [2.365, 0.458, 19.852], [-0.785, 3.17, 19.853], [3.141, 4.544, 19.853]]}, "structure_relaxed_in_r2scan": {"lattice_angstrom": [[6.291, 0.0, 0.0], [-3.145, 5.448, 0.0], [-1.576, 0.91, 36.458]], "species": ["Si", "Cr", "Cr", "Cr", "Si", "Cr", "Cr", "Cr", "Si", "Cr", "Cr", "Cr", "Si", "N", "N", "N", "N", "Ga", "Ga", "Ga", "Ga", "N", "N", "N", "N", "Al", "Al", "Al", "Al", "N", "N", "N", "N", "Ga", "Ga", "Ga", "Ga", "N", "N", "N", "N", "Al", "Al", "Al", "Al", "N", "N", "N", "N", "Ga", "Ga", "Ga", "Ga", "N", "N", "N", "N", "Al", "Al", "Al", "Al", "N", "N", "N", "N", "Ga", "Ga", "Ga", "Ga", "N", "N", "N", "N", "Al", "Al", "Al", "Al", "N", "Ga", "N", "N", "N", "Ga", "Ga", "Ga", "Cr", "Cr", "Cr", "Si", "Cr", "Cr", "Cr", "Si", "Cr", "Cr", "Cr", "Si", "Cr", "Cr", "Cr", "Si", "Cr", "Cr", "Cr", "Si", "Cr", "Cr", "Cr", "Si", "Cr", "Cr", "Cr"], "cartesian_positions_angstrom": [[3.146, 5.445, -15.776], [2.357, 3.186, -15.17], [2.348, 0.439, -15.167], [4.736, 1.811, -15.168], [0.004, 3.63, -14.573], [1.551, 5.335, -13.85], [0.705, 1.436, -13.845], [-2.255, 4.116, -13.854], [3.15, 1.808, -13.348], [1.384, 3.184, -12.469], [-1.07, 2.682, -12.466], [-0.306, 5.031, -12.464], [3.147, 5.446, -12.159], [1.59, 2.793, -10.548], [-0.069, 5.426, -10.547], [-1.52, 2.678, -10.546], [3.145, 5.448, -10.407], [3.147, 1.815, -9.955], [0.058, 1.852, -9.833], [1.513, 4.572, -9.832], [-1.572, 4.473, -9.829], [3.146, 1.816, -7.934], [0.014, 1.819, -7.88], [-1.577, 4.527, -7.877], [1.564, 4.55, -7.879], [4.714, 2.711, -7.317], [1.587, 2.727, -7.318], [3.136, 0.01, -7.317], [3.145, 5.448, -7.312], [-0.0, 0.0, -5.422], [-1.573, 2.719, -5.424], [3.142, 0.003, -5.424], [1.578, 2.726, -5.425], [1.571, 4.542, -4.76], [3.146, 1.816, -4.755], [-1.574, 4.537, -4.76], [0.003, 1.817, -4.76], [1.573, 4.54, -2.798], [3.145, 1.816, -2.798], [-1.573, 4.54, -2.798], [0.0, 1.816, -2.798], [0.0, 0.0, -2.226], [-1.573, 2.724, -2.226], [3.145, 0.0, -2.226], [1.573, 2.724, -2.226], [0.0, 0.0, -0.334], [-1.573, 2.724, -0.334], [3.145, 0.0, -0.334], [1.573, 2.724, -0.334], [1.573, 4.54, 0.334], [3.145, 1.816, 0.334], [-1.573, 4.54, 0.334], [0.0, 1.816, 0.334], [1.573, 4.54, 2.3], [3.145, 1.816, 2.3], [-1.573, 4.54, 2.3], [0.0, 1.816, 2.3], [0.0, 0.0, 2.872], [-1.573, 2.724, 2.872], [3.145, 0.0, 2.872], [1.573, 2.724, 2.872], [0.001, -0.01, 4.764], [-1.564, 2.73, 4.764], [3.136, 0.005, 4.764], [1.573, 2.724, 4.766], [1.562, 4.545, 5.423], [3.155, 1.823, 5.423], [-1.573, 4.54, 5.448], [0.001, 1.805, 5.423], [1.541, 4.549, 7.378], [3.169, 1.84, 7.378], [0.008, 1.785, 7.378], [-1.573, 4.54, 7.433], [1.573, 2.724, 7.929], [4.759, 2.702, 7.984], [6.251, -0.023, 7.983], [3.145, 0.047, 7.983], [1.573, 2.724, 9.769], [-1.573, 4.541, 10.34], [-1.441, 2.681, 9.894], [3.118, 0.135, 9.892], [3.042, 5.358, 9.892], [0.191, 1.681, 10.644], [3.168, 2.048, 10.642], [1.362, 4.444, 10.642], [3.156, 4.678, 12.349], [2.476, 0.374, 12.347], [-0.919, 3.116, 12.344], [4.718, 0.906, 12.993], [3.124, 2.807, 13.334], [0.722, 4.024, 13.333], [0.87, 1.338, 13.334], [-1.573, 4.539, 14.21], [2.375, 4.992, 14.812], [-0.793, 2.282, 14.812], [3.137, 0.893, 14.814], [1.572, 2.723, 15.356], [0.015, 4.546, 16.087], [0.771, 0.462, 16.092], [3.931, 3.158, 16.092], [4.718, 0.905, 16.746], [2.344, 4.071, 17.388], [2.356, 1.38, 17.388], [0.016, 2.716, 17.391], [-1.573, 4.539, 18.014], [-0.008, 0.912, 18.69], [3.931, 2.261, 18.691], [0.791, 4.997, 18.69], [1.572, 2.722, 19.358], [2.357, 0.455, 19.962], [-0.786, 3.175, 19.963], [3.141, 4.537, 19.962]]}}], "notes_on_the_results": {"notes": ["the search could add or remove atoms at the chemical potentials given, as if from a reservoir, and the interface energy includes what that gained; had the two crystals been their only source, with pure elements left over or the alloy's proportions shifted, the same cells would give 2.63 J/m², or less if those elements reacted in turn"]}, "run_times": ["structure search with the learned potential PET-MAD, 2 runs (110 to 112 atoms): 489 to 514 s each on 16 vCPUs (AMD EPYC, Intel Xeon).", "r²SCAN relaxation of a contact's cell in our DFT code, 2 runs (110 to 112 atoms): 151 to 255 s each on 16 vCPUs (AMD EPYC).", "r²SCAN single point of a contact's cell in our DFT code, 2 runs (110 to 112 atoms): 110 to 117 s each on 16 vCPUs (AMD EPYC).", "r²SCAN single point of the bulk semiconductor in our DFT code (4 atoms): 4 s on 16 vCPUs (AMD EPYC).", "r²SCAN single points of the bulk references in our DFT code, 3 runs (1 to 8 atoms): 4 to 8 s each on 8 vCPUs (AMD EPYC, Intel Xeon).", "r²SCAN single points of the bulk references in our DFT code, 4 runs (1 to 4 atoms): 4 to 7 s each on 16 vCPUs (AMD EPYC)."]}